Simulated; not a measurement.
{"formula": "BaLaNiNbO6", "space_group": "P1", "property": "altermagnetism and spin splitting", "method": {"name": "r²SCAN+U (U = 2.4 eV on Ni)", "program": "dft", "known_error": "Its classing of a given order agreed with a second analysis for all 137 antiferromagnets in our tests, so it is as sure as the calculated order and structure."}, "notes": ["In the calculated order, spins are opposed in half of the Ni–Ni pairs at 5.67 Å and in half at 5.70 Å. The real crystal's pattern can be another.", "The remaining notes are on the crystal's structure and ground state.", "In our tests on oxides of divalent Mn or Ni, the gap in r²SCAN with a U was mostly too narrow, by up to 1.8 eV.", "r²SCAN+U can choose the wrong magnetic order, or give one to a crystal that really has none."], "values": {"is_altermagnet": false, "largest_spin_moment_within_a_sphere_μB": 1.71}, "structure": {"cell": {"a": 5.667, "b": 5.668, "c": 5.694, "alpha": 119.7, "beta": 119.65, "gamma": 90.23}, "sites": [["Ba", "1a", 0, 0, 0], ["La", "1a", 0.4906, 0.5101, 0.9978], ["Ni", "1a", 0.7501, 0.2487, 0.4991], ["Nb", "1a", 0.2512, 0.7495, 0.4993], ["O", "1a", 0.0402, 0.5143, 0.0107], ["O", "1a", 0.066, 0.0486, 0.5304], ["O", "1a", 0.4665, 0.4753, 0.5333], ["O", "1a", 0.4795, 0.9612, 0.9874], ["O", "1a", 0.5354, 0.9542, 0.503], ["O", "1a", 0.9249, 0.5177, 0.4293]], "relaxed_in": "r²SCAN+U (U = 2.4 eV on Ni)", "starting_structure": "a calculated one from the Alexandria database"}, "ground_state": {"method": "r²SCAN+U", "program": "dft", "energy_above_hull_meV_per_atom": 30, "magnetic_order": "antiferromagnetic"}, "notes_on_the_results": {"notes": ["It isn't an altermagnet, since a translation takes one spin's atoms to the other's, which makes the two spins' bands the same at every k-point. None of the orders that were searched is one."]}}